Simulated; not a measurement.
{"formula": "Ba2AuIn", "space_group": "P4/mmm", "property": "orbital make-up of the electronic states", "method": {"name": "r²SCAN, with Löwdin's projections of the states", "program": "our DFT code", "known_error": "In our tests on 61 crystals, our DFT code and VASP agreed within 0.05 eV on a centre and 1 point on a share nine times in ten, but another choice of orbitals often changes a share by 10 to 60% of itself, and typically moves a centre by 0.1 eV, or by 0.3 for an early metal's d and 0.7 for a metal's p."}, "notes": ["Our DFT code projects the states on free atoms' orbitals, made orthogonal by Löwdin's method, and our own script averages over energy, so counts and shares are approximate.", "A shell's centre is the mean energy of the middle 80% of its filled states, over all its element's atoms, and its marks are the means around their 10% and 90% points. Its count includes its share of the bonds, so a formally empty shell has one too.", "Energies are from the Fermi level, and states are counted down to −12 eV, or −17 for Ba 5p, In 5s and In 5p. A shell may have gaps between its marks, so its centre is a mean and needn't be a level. Weight in a distant band can pull a mark far out, and the centre too.", "Densities of states are of both spins, and are converged to about 5%, except beside narrow peaks and in dips. Those at the Fermi level are averaged over about 0.1 eV, so beside a steep edge they take in its tail.", "The rest of the states lies in shells that aren't named, such as most elements' outer s, or in no orbital, as between the atoms. Most metals' empty p shells aren't projected on, so their neighbours' counts and shares take in part of that weight.", "The empty d shell of Ba is projected on for the shares, and not for the counts.", "The d shell of Ba is wide enough to take in part of the neighbours' states, so its weight at the Fermi level can be too high.", "These states are calculated without spin–orbit coupling, which would split Au 5d, Ba 5p and In 5p."], "structure": {"cell": {"a": 4.013, "c": 8.712}, "sites": [["Ba", "2g", 0, 0, 0.2297], ["Au", "1c", 0.5, 0.5, 0], ["In", "1d", 0.5, 0.5, 0.5]], "relaxed_in": "r²SCAN", "starting_structure": "a calculated one from the Alexandria database"}, "values": {"filled_shells": {"Ba 5p": {"electrons_per_atom": 6.0, "centre_eV": -14.08, "lower_mark_eV": -14.5, "upper_mark_eV": -13.8}, "Au 5d": {"electrons_per_atom": 9.9, "centre_eV": -4.32, "lower_mark_eV": -4.6, "upper_mark_eV": -4.1}, "In 5s": {"electrons_per_atom": 1.7, "centre_eV": -4.88, "lower_mark_eV": -5.8, "upper_mark_eV": -3.3}, "In 5p": {"electrons_per_atom": 2.7, "centre_eV": -0.88, "lower_mark_eV": -4.9, "upper_mark_eV": -0.2}}, "states_at_the_fermi_level_per_eV_per_atom": 0.69, "mean_states_per_eV_per_atom_in_ranges_from_the_fermi_level": {"−1.5 to 0 eV": 0.63, "−0.3 to 0 eV": 0.96, "0 to 0.3 eV": 0.6, "0 to 1.5 eV": 0.66}, "shares_at_the_fermi_level_percent": {"Ba 5d": 50, "In 5p": 30, "Au 5d": 1, "In 5s": 1, "the rest": 17}, "states_at_the_fermi_level_per_eV_per_atom_of_its_element": {"Ba 5d": 0.7, "Au 5d": 0.035, "In 5s": 0.033, "In 5p": 0.83}}, "ground_state": {"method": "r²SCAN", "program": "our DFT code", "energy_above_hull_meV_per_atom": 55, "magnetic_order": "none"}, "notes_on_the_results": {"notes": ["Within 1.5 eV of the Fermi level the density of states, per eV and atom and averaged over about 0.1 eV, is highest (1.04) at −0.25 eV. Within 1.5 eV of the Fermi level it is lowest (0.21) at the lower end of that range."]}, "run_times": {"this_property": ["Our DFT code, r²SCAN single point with density of states, 2 runs (4 atoms, 324 k-points, 2,048-point k-mesh for the density of states): 22 to 23 s each on 4 vCPUs (AMD EPYC).", "Of these, the runs added for the analysis of the shells (methods run: r²SCAN) used 92 vCPU-seconds.", "Of these, the runs added for the analysis of the Fermi level (methods run: r²SCAN) used 88 vCPU-seconds.", "A calculation may also rest on runs that weren't added for it."]}}